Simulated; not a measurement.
{"series": "CH2CHCCH*, on the clean faces of conductors", "what_changes": "the face", "about": "These values are gathered from the members' own records, and the series may have further members that aren't given here. A pair of members is compared in the methods that have both. The methods disagree on it if two put it in opposite orders, each by more than any stated margin, and it's otherwise too close to tell if one is within that margin. Signs are counted likewise. A percentage is null where the mean size is within the margin. Agreement between methods doesn't show that they're right.", "quantities": [{"quantity": "the energy of CH2CHCCH(g) → CH2CHCCH*, in eV", "methods_and_checks": ["Plane-wave PAW DFT. rev-vdW-DF2 made the structures and vibrations, from starts that learned potentials proposed, and r²SCAN+rVV10, optB88-vdW and RPBE are single points on those structures. optB88-vdW is close kin to rev-vdW-DF2, so their agreement shows little, and RPBE has no dispersion, so it binds large fragments too weakly. A star marks what is adsorbed. Each fragment is alone in its cell on a clean face, where a film that grows is crowded and rough. Energies are electronic, with no zero-point energy unless they say so. Against 9 binding energies of H, O and small molecules on Ru, Rh and Ir, derived from measurements, the mean absolute error was 0.33 eV (29% of the mean size) in rev-vdW-DF2, 0.49 (43%) in r²SCAN+rVV10, 0.33 (29%) in optB88-vdW and 0.29 (25%) in RPBE. In rev-vdW-DF2, all of them were too strong. RPBE's error is mostly that of NH₃ and two alkanes, which it binds too weakly or not at all. In rev-vdW-DF2, 7 differences between them of over 0.2 eV (0.61 on average) were 25% off, and 100% had the right sign. So rev-vdW-DF2 missed our pass mark (0.2 eV and 25%, with differences under 50% off and 85% right in sign). Trends between faces are barely tested. No measured case had a halogen, a precursor or a large ligand, or was on Mo or a compound."], "members": [{"member": "Al₃Ta(110)", "rev-vdW-DF2": -2.15, "r²SCAN+rVV10": -2.21, "optB88-vdW": -2.11, "RPBE": -1.17}, {"member": "C54-TiSi₂(131)", "rev-vdW-DF2": -3.55, "r²SCAN+rVV10": -3.74, "optB88-vdW": -3.43, "RPBE": -2.25}, {"member": "CoAl(110)", "rev-vdW-DF2": -3.13, "r²SCAN+rVV10": -3.69, "optB88-vdW": -2.86, "RPBE": -1.84}, {"member": "CoSi₂(110)", "rev-vdW-DF2": -2.78, "r²SCAN+rVV10": -3.09, "optB88-vdW": -2.73, "RPBE": -1.72}, {"member": "Cu(111)", "rev-vdW-DF2": -1.43, "r²SCAN+rVV10": -1.89, "optB88-vdW": -1.33, "RPBE": -0.42}, {"member": "Ir(100)", "rev-vdW-DF2": -4.53, "r²SCAN+rVV10": -5.01, "optB88-vdW": -4.29, "RPBE": -3.2}, {"member": "Ir(211)", "rev-vdW-DF2": -4.26, "r²SCAN+rVV10": -4.81, "optB88-vdW": -3.96, "RPBE": -2.85}, {"member": "IrAl(110)", "rev-vdW-DF2": -2.94, "r²SCAN+rVV10": -3.34, "optB88-vdW": -2.68, "RPBE": -1.78}, {"member": "IrSi(011)", "rev-vdW-DF2": -2.82, "r²SCAN+rVV10": -3.23, "optB88-vdW": -2.54, "RPBE": -1.66}, {"member": "Mo(110)", "rev-vdW-DF2": -4.9, "r²SCAN+rVV10": -5.35, "optB88-vdW": -4.64, "RPBE": -3.61}, {"member": "Mo(111)", "rev-vdW-DF2": -4.09, "r²SCAN+rVV10": -4.53, "optB88-vdW": -3.8, "RPBE": -2.7}, {"member": "Mo(321)", "rev-vdW-DF2": -5.03, "r²SCAN+rVV10": -5.46, "optB88-vdW": -4.76, "RPBE": -3.68}, {"member": "NiAl(100)", "rev-vdW-DF2": -3.82, "r²SCAN+rVV10": -4.08, "optB88-vdW": -3.85, "RPBE": -2.83}, {"member": "NiSi(010)", "rev-vdW-DF2": -3.46, "r²SCAN+rVV10": -3.92, "optB88-vdW": -3.32, "RPBE": -2.28}, {"member": "Ni₂Al₃(10-11)", "rev-vdW-DF2": -3.63, "r²SCAN+rVV10": -3.93, "optB88-vdW": -3.65, "RPBE": -2.66}, {"member": "PtSi(011)", "rev-vdW-DF2": -2.86, "r²SCAN+rVV10": -3.32, "optB88-vdW": -2.84, "RPBE": -2.11}, {"member": "Rh(100)", "rev-vdW-DF2": -4.14, "r²SCAN+rVV10": -4.63, "optB88-vdW": -3.92, "RPBE": -2.74}, {"member": "Rh(211)", "rev-vdW-DF2": -3.92, "r²SCAN+rVV10": -4.4, "optB88-vdW": -3.68, "RPBE": -2.46}, {"member": "RhAl(110)", "rev-vdW-DF2": -2.37, "r²SCAN+rVV10": -2.68, "optB88-vdW": -2.16, "RPBE": -1.19}, {"member": "Ru(10-11)", "rev-vdW-DF2": -4.24, "r²SCAN+rVV10": -4.65, "optB88-vdW": -3.97, "RPBE": -2.78}, {"member": "Ru(10-15)", "rev-vdW-DF2": -4.18, "r²SCAN+rVV10": -4.6, "optB88-vdW": -3.95, "RPBE": -2.79}, {"member": "Ti₅Si₃(0001)", "note": "It has no spin in r²SCAN+rVV10, which would make the slab a stronger magnet. Its energy includes rev-vdW-DF2's change with spin less the clean slab's, of -0.02 eV. It had the program's warning on its electronic state: unconfirmed state.", "rev-vdW-DF2": -4.69, "r²SCAN+rVV10": -4.95, "optB88-vdW": -4.54, "RPBE": -3.41}, {"member": "hexagonal MoSi₂(10-11)", "rev-vdW-DF2": -3.57, "r²SCAN+rVV10": -3.97, "optB88-vdW": -3.39, "RPBE": -2.42}, {"member": "tetragonal MoSi₂(110)", "rev-vdW-DF2": -3.42, "r²SCAN+rVV10": -3.65, "optB88-vdW": -3.27, "RPBE": -2.15}, {"member": "β-Mo₂N(001)", "note": "It had the program's warning on its electronic state: density in vacuum.", "rev-vdW-DF2": -3.65, "r²SCAN+rVV10": -3.97, "optB88-vdW": -3.5, "RPBE": -2.21}, {"member": "θ-CuAl₂(001)", "rev-vdW-DF2": -2.65, "r²SCAN+rVV10": -2.81, "optB88-vdW": -2.71, "RPBE": -1.81}], "agreement": {"margin": 0.05, "all methods but RPBE": {"on_each_member's_sign": {"agree": 26, "disagree": 0}, "on_each_pair's_order": {"agree": 294, "disagree": 6, "too_close_to_tell": 25}}, "all methods": {"on_each_member's_sign": {"agree": 26, "disagree": 0}, "on_each_pair's_order": {"agree": 285, "disagree": 13, "too_close_to_tell": 27}}, "r²SCAN+rVV10 against rev-vdW-DF2": {"on_each_member's_sign": {"agree": 26, "disagree": 0}, "on_each_pair's_order": {"agree": 305, "disagree": 2, "too_close_to_tell": 18}, "mean_difference": -0.373, "mean_absolute_difference_as_percent_of_the_mean_size": 10.5, "mean_absolute_difference_in_changes_between_members_as_percent_of_their_mean_size": 13.8}, "optB88-vdW against rev-vdW-DF2": {"on_each_member's_sign": {"agree": 26, "disagree": 0}, "on_each_pair's_order": {"agree": 303, "disagree": 3, "too_close_to_tell": 19}, "mean_difference": 0.167, "mean_absolute_difference_as_percent_of_the_mean_size": 4.9, "mean_absolute_difference_in_changes_between_members_as_percent_of_their_mean_size": 12.3}, "RPBE against rev-vdW-DF2": {"on_each_member's_sign": {"agree": 26, "disagree": 0}, "on_each_pair's_order": {"agree": 294, "disagree": 10, "too_close_to_tell": 21}, "mean_difference": 1.21, "mean_absolute_difference_as_percent_of_the_mean_size": 34.2, "mean_absolute_difference_in_changes_between_members_as_percent_of_their_mean_size": 22.1}}}]}